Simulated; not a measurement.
{"material": "amorphous Mg₂₈In₂₆Sn₂₃Zn₂₃ oxide", "family": "amorphous oxide semiconductors", "design": {"base": "Sn", "second": "Zn", "second_percent": 23, "third": "Mg", "third_percent": 28, "fourth": "In", "fourth_percent": 26}, "nominal_atomic_percent": {"In": 11.02, "Mg": 11.86, "O": 57.63, "Sn": 9.75, "Zn": 9.75}, "method": "One cell of this glass, which learned potentials quenched from the melt and DFT then relaxed. One cell's values scatter about the glass's. Springs kept the hot anions from pairing. So fast a quench leaves more disorder than a real glass has, and the composition may really crystallise or unmix. VASP then calculated the cells in r²SCAN+rVV10 at one k-point, without spin. A cell counts as relaxed if no force is over 0.15 eV/Å. A learned potential proposes how the ions follow a strain or a field, and directions in which it slides are pinned. That can leave one cell's modulus a fifth too high. The moduli are Voigt's averages, an upper bound. Neighbours are counted within 1.32 times the cation's usual distance to its three nearest anions, and their means are over the cations. The mean bond length averages each kind of bond's median. The formation energy is from the elements' crystals and molecules, whose runs had their own cutoff and k-meshes, with no correction. The electrons' responses are plain r²SCAN's. The spectrum is of independent electrons on a finer mesh, with the empty bands raised by HSE06's shift. Tauc's line is fitted where α is 30,000 to 200,000 per cm, and no gap is given where it ends well below the cells' lowest transitions. The index is at 633 nm, from ε∞ in a finite field, with that spectrum's dispersion.", "check_against_measurements": {"summary": "Against measurements on dense films and bulk glasses of oxides and oxynitrides, this method's mean error, and its root-mean-square error in a change, were: density 1% low and 5% (45 cases); Young's modulus 18% low and 21% (29 cases); index 1% high and 3% (34 cases); dielectric constant κ 3% low and 37% (76 cases); Tauc gap 13% low and 23% (31 cases, and 1 with no value). Over amorphous materials of all sorts, they were 1% high and 2% for 50 bond lengths, and 1% high and 13% for 53 coordination numbers. No formation energy or thermal conductivity was compared.", "properties": {"density": {"bar": "met", "least_change_taken_as_resolved": "12%"}, "Young's modulus": {"bar": "missed, with an error in a change of 21% (23% among films), against a bar of 11% and 64% for predicting no change", "least_change_taken_as_resolved": "26%"}, "refractive index": {"bar": "missed, with an error in a change of 4.1% among films, against a bar of 3.5% and 19% for predicting no change", "least_change_taken_as_resolved": "7%"}, "dielectric constant κ": {"bar": "missed, with an error in a change of 37% (45% among films), against a bar of 15% and 90% for predicting no change", "least_change_taken_as_resolved": "57%"}, "mean bond length": {"bar": "missed, with an error in a change of 2.7% among films, against a bar of 2% and 22% for predicting no change", "least_change_taken_as_resolved": "4%"}, "mean coordination number": {"bar": "missed, with an error in a change of 13% (15% among films), against a bar of 10% and 69% for predicting no change", "least_change_taken_as_resolved": "17%"}}}, "atoms_in_the_cell": {"In": 12, "Mg": 12, "O": 57, "Sn": 9, "Zn": 9}, "density_g_per_cm3": 5.54, "youngs_modulus_gpa": 108.292, "mean_coordination": 5.0, "mean_bond_length_angstrom": 2.072, "formation_energy_ev_per_atom": -1.979, "bulk_modulus_gpa": 99.125, "shear_modulus_gpa": 41.085, "failures": [], "structure_from_the_learned_potential": {"cubic_cell_side_angstrom": 10.844, "positions_angstrom": {"In": [[8.677, 2.956, 7.394], [1.246, 3.981, 5.205], [4.184, 9.74, 3.102], [3.104, 6.263, 6.992], [3.528, 1.599, 4.61], [4.887, 4.52, 4.175], [4.841, 2.436, 7.539], [7.369, 4.835, 9.558], [9.97, 1.145, 5.417], [8.981, 4.626, 4.328], [2.009, 4.419, 2.13], [1.674, 3.568, 8.341]], "Mg": [[0.303, 8.73, 7.011], [6.374, 5.437, 6.659], [10.546, 2.655, 2.053], [8.902, 8.33, 9.769], [3.588, 6.956, 3.98], [6.758, 1.737, 4.993], [10.753, 0.396, 8.899], [1.781, 0.283, 6.602], [2.692, 9.167, 9.092], [8.351, 1.215, 10.295], [2.366, 0.916, 1.492], [6.924, 6.698, 3.593]], "O": [[2.891, 5.428, 8.893], [3.214, 8.025, 2.157], [5.85, 3.758, 0.295], [4.186, 2.906, 2.85], [5.172, 6.26, 2.918], [3.594, 2.758, 9.183], [6.784, 1.771, 7.199], [8.431, 2.989, 9.471], [7.004, 8.885, 10.179], [9.906, 6.175, 5.416], [5.024, 2.821, 5.444], [6.131, 9.265, 2.32], [1.26, 10.067, 8.125], [7.811, 8.034, 4.754], [9.487, 1.341, 0.998], [2.466, 0.159, 3.42], [0.025, 4.033, 3.534], [6.959, 1.944, 2.975], [8.038, 0.153, 5.111], [10.128, 8.052, 0.607], [8.325, 5.021, 7.552], [10.504, 1.223, 3.455], [0.607, 8.203, 3.337], [6.403, 9.521, 7.3], [5.686, 4.356, 8.302], [2.744, 4.137, 6.634], [0.107, 5.168, 9.26], [5.27, 6.441, 10.252], [8.615, 2.791, 5.27], [1.156, 6.966, 7.06], [3.711, 8.678, 4.893], [0.575, 2.155, 9.325], [8.372, 6.383, 10.376], [8.72, 6.269, 2.803], [1.043, 10.191, 1.389], [1.578, 1.879, 5.513], [6.606, 0.975, 0.211], [6.946, 5.053, 4.741], [9.494, 7.887, 7.799], [1.921, 7.969, 10.34], [0.354, 10.113, 5.504], [1.527, 2.602, 1.422], [6.676, 6.958, 7.801], [0.848, 6.072, 1.326], [4.663, 6.088, 5.68], [4.428, 9.412, 10.046], [2.693, 5.139, 3.947], [9.322, 10.342, 9.835], [3.259, 5.161, 0.658], [9.274, 9.846, 2.755], [9.501, 0.933, 7.434], [3.713, 0.512, 6.859], [3.933, 8.293, 7.703], [4.35, 0.46, 1.42], [9.67, 4.116, 1.008], [5.201, 0.096, 4.64], [10.772, 3.923, 6.897]], "Sn": [[4.363, 4.518, 9.938], [10.226, 5.897, 7.421], [5.603, 2.196, 1.548], [5.818, 10.036, 0.475], [4.7, 9.701, 6.264], [0.482, 10.22, 3.456], [5.59, 8.039, 9.0], [9.635, 6.081, 1.032], [1.286, 8.109, 1.358]], "Zn": [[10.262, 3.407, 10.193], [7.847, 7.996, 6.67], [9.893, 10.175, 0.838], [4.438, 6.684, 1.186], [9.713, 7.561, 4.033], [8.559, 0.946, 2.63], [7.539, 9.681, 3.772], [1.58, 6.115, 10.14], [7.721, 0.067, 7.092]]}}, "structure_relaxed_by_dft": {"cubic_cell_side_angstrom": 10.83, "positions_angstrom": {"In": [[8.668, 2.952, 7.385], [1.241, 3.99, 5.193], [4.173, 9.725, 3.104], [3.104, 6.253, 6.985], [3.522, 1.604, 4.606], [4.88, 4.516, 4.174], [4.845, 2.425, 7.535], [7.358, 4.842, 9.537], [9.972, 1.154, 5.408], [8.973, 4.622, 4.309], [1.995, 4.413, 2.125], [1.679, 3.547, 8.317]], "Mg": [[0.306, 8.718, 7.004], [6.371, 5.427, 6.643], [10.531, 2.648, 2.043], [8.883, 8.323, 9.751], [3.576, 6.948, 3.973], [6.758, 1.737, 4.996], [10.737, 0.391, 8.893], [1.776, 0.286, 6.597], [2.697, 9.169, 9.085], [8.326, 1.22, 10.279], [2.36, 0.906, 1.492], [6.916, 6.689, 3.578]], "O": [[2.882, 5.399, 8.876], [3.213, 8.017, 2.153], [5.841, 3.748, 0.295], [4.176, 2.905, 2.851], [5.16, 6.255, 2.913], [3.593, 2.731, 9.175], [6.784, 1.76, 7.192], [8.416, 2.993, 9.459], [6.992, 8.865, 10.185], [9.903, 6.164, 5.402], [5.024, 2.814, 5.443], [6.123, 9.256, 2.328], [1.258, 10.053, 8.12], [7.785, 8.021, 4.752], [9.466, 1.339, 0.992], [2.46, 0.157, 3.422], [0.034, 4.025, 3.516], [6.951, 1.953, 2.979], [8.04, 0.16, 5.107], [10.125, 8.051, 0.592], [8.312, 5.017, 7.531], [10.49, 1.221, 3.442], [0.616, 8.189, 3.33], [6.398, 9.505, 7.31], [5.672, 4.349, 8.288], [2.751, 4.122, 6.613], [0.094, 5.162, 9.251], [5.256, 6.433, 10.236], [8.612, 2.795, 5.26], [1.154, 6.954, 7.054], [3.701, 8.665, 4.894], [0.568, 2.154, 9.305], [8.368, 6.384, 10.352], [8.712, 6.269, 2.795], [1.041, 10.179, 1.381], [1.565, 1.881, 5.509], [6.592, 0.975, 0.218], [6.94, 5.042, 4.726], [9.485, 7.88, 7.789], [1.954, 7.949, 10.329], [0.36, 10.096, 5.499], [1.523, 2.595, 1.402], [6.675, 6.938, 7.807], [0.845, 6.067, 1.323], [4.664, 6.089, 5.676], [4.427, 9.432, 10.018], [2.685, 5.137, 3.944], [9.287, 10.331, 9.806], [3.252, 5.143, 0.657], [9.259, 9.826, 2.757], [9.504, 0.932, 7.423], [3.705, 0.506, 6.855], [3.924, 8.284, 7.695], [4.34, 0.46, 1.428], [9.638, 4.112, 1.014], [5.204, 0.089, 4.638], [10.763, 3.921, 6.885]], "Sn": [[4.356, 4.505, 9.927], [10.209, 5.891, 7.411], [5.593, 2.197, 1.552], [5.808, 10.023, 0.482], [4.7, 9.688, 6.262], [0.483, 10.204, 3.45], [5.582, 8.031, 8.99], [9.625, 6.08, 1.024], [1.289, 8.103, 1.35]], "Zn": [[10.248, 3.404, 10.188], [7.836, 7.981, 6.663], [9.859, 10.16, 0.831], [4.427, 6.679, 1.18], [9.699, 7.566, 4.027], [8.545, 0.943, 2.637], [7.509, 9.677, 3.785], [1.579, 6.098, 10.125], [7.728, 0.055, 7.098]]}}, "run_times": ["melt and quench on the learned potential PET-MAD-S 1.6 (with VASP's single points, to correct its pressure), 6 runs (99 to 104 atoms): 3,444 to 6,165 s each on 16 vCPUs (AMD EPYC).", "r²SCAN+rVV10 relaxation in VASP, 6 runs (99 to 104 atoms): 638 to 1,139 s each on 16 vCPUs (AMD EPYC, Intel Xeon).", "r²SCAN response to a field in VASP, 4 runs (99 to 104 atoms): 1,051 to 3,152 s each on 16 vCPUs (AMD EPYC, Intel Xeon).", "r²SCAN+rVV10 force constants in VASP, 4 runs (99 to 104 atoms): 1,389 to 2,110 s each on 16 vCPUs (AMD EPYC, Intel Xeon).", "r²SCAN+rVV10 elastic constants in VASP, 6 runs (99 to 104 atoms): 2,125 to 4,782 s each on 16 vCPUs (AMD EPYC, Intel Xeon).", "HSE06 levels in VASP, 4 runs (99 to 104 atoms): 212 to 550 s each on 16 vCPUs (AMD EPYC, Intel Xeon).", "r²SCAN optical spectrum in VASP, 4 runs (99 to 104 atoms): 1,051 to 1,867 s each on 16 vCPUs (AMD EPYC, Intel Xeon)."]}